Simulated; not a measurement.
{"formula": "Hg3PaTe2Cl6", "space_group": "P2_1/c", "property": "magnetic ground state among collinear orders", "method": {"name": "r²SCAN+rVV10", "program": "dft", "known_error": "On compounds of Ce, Yb and the actinides in our tests, it told rightly whether a magnet has a net moment or is an antiferromagnet in 29 of 41, and gave moments to 30 of 43 that have no magnetic order. Its competing phases and elements may have used any of our builds. Put on one zero, their energies agreed within 0.13 meV per atom in nine of ten, but about one magnetic run in fifty ended in another state."}, "notes": ["The moments are spins alone, and a site's is that within a sphere whose radius is about 0.4 of its atom's shortest bond.", "The values with spin–orbit coupling rest on a further run, with no atom moved and the spins started along c. All the others leave it out.", "Few compounds of Pa have been made, so a missing competing phase is likelier than usual.", "A partly filled 5f shell has several states in r²SCAN, and a calculation can end in one that is up to 0.1 eV per atom above the lowest, with another gap and another ranking of the magnetic orders.", "The moments on protactinium are the spins alone, without the orbital moment, which opposes the spin and is usually as large or larger. The real moments on protactinium, and their order, may be quite different, or they may vanish.", "r²SCAN puts the filled 5f levels of protactinium too high and the empty ones too low, so the real gap may be much wider than r²SCAN's, as it was by 1.5 to 2 eV in our tests of three dioxides.", "With spin–orbit coupling a gap in r²SCAN+rVV10 is usually too narrow, so it needn't be nearer the real one than the gap without."], "caution": "Some of these results are doubtful; see the notes after them.", "structure": {"cell": {"a": 6.813, "b": 7.898, "c": 13.684, "beta": 91.76}, "sites": [["Hg", "2a", 0, 0, 0], ["Hg", "4e", -0.0016, 0.2055, 0.7375], ["Pa", "2d", 0.5, 0, 0.5], ["Te", "4e", 0.2072, 0.0328, 0.1699], ["Cl", "4e", 0.1763, 0.1588, 0.4396], ["Cl", "4e", 0.3358, 0.552, 0.1704], ["Cl", "4e", 0.3468, 0.7836, 0.9275]], "relaxed_in": "r²SCAN+rVV10", "starting_structure": "a guess, made by putting other elements into another crystal's structure, and relaxing or resizing it with learned potentials"}, "values": {"magnetic_order": "ferromagnetic", "kind_of_order_is_decided_in_this_method": false, "net_moment_μB_per_formula_unit": 1.0, "magnetisation_T": 0.032, "site_moments_μB": {"Pa": 0.92}, "with_spin_orbit": {"sizes_of_spin_moments_μB": {"Pa": 0.85}, "net_spin_moment_μB_per_formula_unit": 0.93}, "without_it_on_the_same_k_points": {"sizes_of_spin_moments_μB": {"Pa": 0.92}, "net_spin_moment_μB_per_formula_unit": 1.0}}, "ground_state": {"method": "r²SCAN+rVV10", "program": "dft", "energy_above_hull_meV_per_atom": 0}, "notes_on_the_results": {"notes": ["The lowest orders that were compared lie within 1 meV per magnetic atom of each other, so in this method the crystal would order only below about 10 K, if at all, unless other pairs of spins couple more strongly.", "The crystal's relaxation moved far from the starting structure.", "The magnetic order is undecided, since the lowest states are too close to rank with confidence. One of them has opposed spins and no net moment, and the values are for another.", "This is the lowest state found from nine collinear starts. With the full k-points, and relaxed only where that promised a gain, the best other state, in which the share of Pa–Pa pairs that are opposed is none at 6.81 Å and 1/3 at 7.90 Å, lies within 0.1 meV per Pa of it.", "The ground state's band edges weren't searched for again with spin–orbit coupling, so its gap with that may be too wide."]}}